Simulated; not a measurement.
{"compound": "Cu(C15H21N2)2", "formula": "C30H42CuN4", "g_per_mol": 522.2, "ligands_with_charges_guessed_from_their_bond_lengths": {"C15H21N2": "CN=C(C=C(C)[N-]CC(C)C)c1ccccc1, bound by 2 N"}, "crystal": "The start is a measured structure (at 293 K, Park and Marshall, 2005, doi:10.1021/ja051158s; COD 4119097). As it's used here, it's in C2/c and is made of molecules, with 2 C30H42CuN4 in a primitive cell.", "method": "Plane-wave PAW DFT in VASP 6.6.1, at 520 eV, without spin–orbit coupling. rev-vdW-DF2 relaxed the crystal, with its cell and in its starting symmetry unless a mode at Γ proved clearly unstable, and the free molecule. r²SCAN-D4, r²SCAN+rVV10 and, in all but the dearest crystals, PBE0-D4 are single points on those structures. The compound is taken to stay this crystal and to evaporate whole: melting, other crystal forms, the loss of a ligand and decomposition weren't calculated, so a value doesn't show that it can be sublimed. Each molecule is in a cube that keeps it over 9 Å from its images, with a dipole correction. The crystal's k-mesh is 2×2×2 for its energies, in a primitive cell of 9.8×12.3×12.3 Å, and repeats over at least 10.5 Å for its relaxation. PBE0's exact exchange is cut off at 7 Å in both phases. No larger or smaller molecule was tried in the vapour. Every method shares rev-vdW-DF2's harmonic vibrations. The crystal has no thermal expansion or disorder, which overstates the entropy of sublimation and the pressure. The gas is ideal, with one conformer and any mirror image. Above its melting point the real pressure is the liquid's, which is lower. The vibrations come from finite differences, of 0.015 Å in the gas and 0.015 Å in the crystal, in a cell of 308 atoms at one k-point, with Phonopy and no dipole–dipole correction. Imaginary modes count as real, and none as under 8 cm⁻¹. By our own approximation, each group that can turn has a weak further spring, so that its entropy tends to a free rotor's and doesn't grow without limit.", "known_errors": ["In a check against measurements, rev-vdW-DF2 met our marks for enthalpies and temperatures, but missed our mark for changes between like compounds. They're mostly halides, carbonyls, cyclopentadienyls and β-diketonates, with no amide or alkoxide. Some vibrations, single points and gases' shapes were redone after its first scores.", "On 69 measured crystals the enthalpy's mean error was 13% in rev-vdW-DF2, 13% in r²SCAN-D4, 19% in r²SCAN+rVV10 and 11% in PBE0-D4, with biases of +8%, +3%, +17% and +3%. Part of that is the measurements', as two of one compound differ by 13% on average, in the 39 that have several. In rev-vdW-DF2 the change between 92 like pairs was off by 14 kJ/mol (81% of its mean size), with the right sign in 40 of the 53 changes of 10 kJ/mol or more.", "On 29, the kelvins at which a measured pressure is reached were off by 8%, 12%, 8% and 12%, in that order of methods, and the pressures by a mean 1.0, 1.6, 1.0 and 1.7 powers of ten. For the 16 metal-organics, hypothetical packings included, log10 of the calculated pressure over the measured one averaged +1.2, +1.9, +0.1 and +2.4, and 9 M(acac)3's entropies of sublimation were 12 to 20% too high, which r²SCAN+rVV10's high enthalpies offset.", "Hypothetical packings were off by 24% in 25 enthalpies and 15% in 6 temperatures, in rev-vdW-DF2. The worst temperature, ZrBr4's, was off by -44%.", "A second DFT program, our DFT code, repeated 44 early crystals' static energies on the same structures. It differed by a mean 1.5% in r²SCAN+rVV10, but was always lower in rev-vdW-DF2: by 4 to 7% for compounds with carbon, and by up to 18% for halides.", "In small crystals, 680 eV (six tested) or finer grids (five) moved the static energies by 0.6% at most. Another 3 Å on the least vacuum and the mesh's least repeat (eleven) moved them by up to 0.3%, or 2% in SbI3. A larger cell for the vibrations moved six crystals' entropies by up to 1.6%, and their lowest optical modes by up to 7%, but in 39 whose first cell had forces of over 0.04 eV/Å it moved the entropy by up to 6%, and in 17 of those a low mode by 10 to 58%. ", "For a random 30 early molecules of over 35 atoms, a longer search of the gas's shapes, from another seed, gained at most 0.6 kJ/mol (0.3% of the static energy). "], "spin": {"net_unpaired_electrons": "1", "about": "The lowest that was found in r²SCAN, for the molecule in its starting shape. It's held in both phases, with the crystal's molecules parallel.", "others_in_kJ_per_mol_above_it": {"3": 219}}, "sublimation": [{"change": "Cu(C15H21N2)2, crystal → Cu(C15H21N2)2, gas", "static_energy_kJ_per_mol": {"rev-vdW-DF2": 178.0, "r²SCAN-D4": 164.1, "r²SCAN+rVV10": 186.3, "PBE0-D4": 157.1, "range": "29.2 kJ/mol, 17% of their mean size"}, "enthalpy_at_298_K_kJ_per_mol": {"rev-vdW-DF2": 171.4, "r²SCAN-D4": 157.5, "r²SCAN+rVV10": 179.7, "PBE0-D4": 150.5, "range": "29.2 kJ/mol, 18% of their mean size"}, "entropy_at_298_K_and_1_bar_J_per_mol_K": 317, "zero_point_change_kJ_per_mol": -8.3}], "vapour_pressure_over_the_crystal": {"°C": [25, 150, 200, 250], "log10_Pa": {"r²SCAN-D4": [-6.0, 2.1, 4.1, 5.7], "r²SCAN+rVV10": [-9.9, -0.7, 1.7, 3.5], "PBE0-D4": [-4.8, 2.9, 4.9, 6.4]}, "K_at_which_it_is_133_Pa_(1_Torr)": {"rev-vdW-DF2": 462, "r²SCAN-D4": 424, "r²SCAN+rVV10": 485, "PBE0-D4": 405, "range": "80 K, 18% of their mean size"}}, "parts_of_the_first_static_energy_kJ_per_mol": {"parting_the_rigid_molecules_in_rev-vdW-DF2": 189.5, "their_relaxing_in_the_gas_in_rev-vdW-DF2": -11.6, "the_D4_term_of_r²SCAN-D4": 119.8, "the_D4_term_of_PBE0-D4": 190.2}, "in_rev-vdW-DF2": {"mean_bonds_Å": {"measured": {"Cu–N": 1.986}, "relaxed_crystal": {"Cu–N": 1.965}, "gas": {"Cu–N": 1.96}}, "crystal": {"density_g_per_cm3": 1.284, "short_contacts_between_molecules_Å": {"C···H": 2.67, "H···H": 2.14, "C···C": 3.46, "Cu···C": 4.33}, "lowest_optical_modes_at_Γ_cm-1": "31 37 40 45 51 51 51 57 59 60 60 63", "space_group": "C2/c", "hall_symbol": "-C 2yc", "cell_Å_and_degrees": [20.25, 13.906, 9.818, 90.0, 102.262, 90.0], "fractional_sites": "Cu 0.0000 0.1459 0.2500; N 0.4249 0.5561 0.2455; N 0.9505 0.2357 0.1097; C 0.2005 0.3903 0.2406; C 0.2437 0.3594 0.1556; C 0.2092 0.4815 0.3010; C 0.2959 0.4188 0.1333; C 0.2611 0.5412 0.2773; C 0.3441 0.6514 0.0820; C 0.3055 0.5101 0.1948; C 0.3624 0.5741 0.1752; C 0.8855 0.2257 0.0487; C 0.8509 0.2969 0.9395; C 0.4376 0.4702 0.3336; C 0.0746 0.2259 0.9755; C 0.0515 0.4005 0.9159; C 0.9875 0.3192 0.0747; C 0.0210 0.3048 0.9492; H 0.1605 0.3427 0.2602; H 0.2367 0.2883 0.1068; H 0.1760 0.5065 0.3682; H 0.3296 0.3950 0.0668; H 0.2678 0.6129 0.3242; H 0.2915 0.6522 0.0261; H 0.8777 0.3038 0.8533; H 0.8486 0.3697 0.9832; H 0.7990 0.2738 0.8954; H 0.4035 0.4656 0.4075; H 0.9314 0.9029 0.2722; H 0.9900 0.9728 0.3930; H 0.0529 0.1555 0.9926; H 0.0990 0.2201 0.8855; H 0.1142 0.2423 0.0687; H 0.0768 0.3929 0.8276; H 0.0896 0.4259 0.0067; H 0.0125 0.4567 0.8887; H 0.0284 0.3356 0.1657; H 0.9548 0.3836 0.0559; H 0.9815 0.2832 0.8582"}, "gas": {"Cu(C15H21N2)2": {"search": "The learned potential OrbMol-v2 relaxed 48 shaken starts, with any groups turned, and no other isomer tried. DFT relaxed the shape that it has in the crystal's start, and the potential's lowest. The second ended lower, by 4.9 kJ/mol.", "ligand_atoms_at_bonding_distance": "Cu has 4 N", "dipole_D_in_r²SCAN": 0.11, "symmetry_within_0.3_Å": {"symmetry_number": 2, "is_chiral": true}, "lowest_modes_cm-1": "18 18 21 27 27 35 39 39 57 61 62 74", "structure_Å": "Cu -0.014 0.001 0.330; N -1.029 1.104 -0.926; N 1.104 -1.111 -0.827; N 0.453 1.438 1.586; N -0.587 -1.427 1.552; C -3.890 4.567 -3.349; C 4.158 -4.590 -2.975; C -4.406 4.083 -2.146; C -2.550 4.336 -3.671; C 4.570 -4.097 -1.736; C 2.851 -4.361 -3.411; C -3.587 3.368 -1.269; C -1.734 3.615 -2.799; C 3.680 -3.376 -0.937; C 1.964 -3.634 -2.617; C -0.991 3.052 0.523; C 0.943 -3.047 0.627; C -2.245 3.124 -1.591; C 2.371 -3.135 -1.373; C -1.374 2.356 -0.643; C 1.422 -2.360 -0.508; C -0.122 2.635 1.558; C -0.011 -2.624 1.581; C 0.127 3.643 2.663; C -0.353 -3.624 2.669; C -1.494 0.491 -2.168; C 1.672 -0.505 -2.030; C 3.270 -0.321 3.475; C 3.400 0.881 1.254; C -3.552 0.345 3.183; C -3.495 -0.873 0.968; C 1.332 1.065 2.691; C -1.556 -1.046 2.576; C 2.491 0.158 2.249; C -2.672 -0.143 2.031; H -4.529 5.129 -4.033; H 4.853 -5.156 -3.598; H -5.451 4.263 -1.887; H -2.138 4.722 -4.606; H 5.590 -4.275 -1.388; H 2.519 -4.754 -4.375; H -3.986 2.989 -0.325; H -0.684 3.440 -3.049; H 3.998 -2.991 0.035; H 0.939 -3.461 -2.956; H -1.387 4.064 0.608; H 1.330 -4.059 0.752; H 1.184 3.952 2.695; H -0.118 3.224 3.652; H -0.483 4.541 2.507; H -1.410 -3.933 2.612; H -0.192 -3.198 3.672; H 0.267 -4.523 2.571; H -0.907 0.819 -3.046; H -1.389 -0.600 -2.083; H -2.552 0.727 -2.371; H 2.743 -0.743 -2.141; H 1.162 -0.840 -2.952; H 1.560 0.586 -1.962; H 4.095 -0.988 3.180; H 3.708 0.529 4.026; H 2.620 -0.877 4.172; H 4.187 0.208 0.876; H 3.895 1.744 1.734; H 2.826 1.253 0.392; H -2.964 0.905 3.928; H -4.036 -0.502 3.701; H -4.350 1.009 2.815; H -4.247 -0.203 0.520; H -4.029 -1.733 1.410; H -2.849 -1.251 0.160; H 0.748 0.540 3.476; H 1.768 1.958 3.175; H -1.040 -0.516 3.404; H -2.031 -1.936 3.028; H 2.059 -0.726 1.748; H -2.199 0.738 1.562"}}}, "run_times": ["r²SCAN single point on a molecule, to choose its spin, in VASP, 2 runs (77 atoms): 134 to 354 s each on 32 vCPUs (AMD EPYC).", "rev-vdW-DF2 relaxation of a crystal and its cell in VASP (154 atoms): 2,966 s on 16 vCPUs (Intel Xeon).", "rev-vdW-DF2 force constants of a crystal by finite differences in VASP, 29 runs (308 atoms): 1,848 to 3,499 s each on 32 vCPUs (AMD EPYC, Intel Xeon).", "phonons and free energies from the force constants, in Phonopy (154 atoms): 7 s on 4 vCPUs (Intel Xeon).", "single points on a crystal, up to r²SCAN+rVV10, in VASP (154 atoms): 2,989 s on 16 vCPUs (AMD EPYC).", "single points on a crystal, up to PBE0, in VASP (154 atoms): 29,320 s on 32 vCPUs (AMD EPYC).", "rev-vdW-DF2 single point on a molecule in its crystal's shape, in VASP (77 atoms): 445 s on 32 vCPUs (AMD EPYC).", "a search of a molecule's shapes, with the learned potential OrbMol-v2 (77 atoms): 478 s on 8 vCPUs (AMD EPYC).", "rev-vdW-DF2 relaxation of a molecule in VASP, 2 runs (77 atoms): 977 to 1,844 s each on 32 vCPUs (AMD EPYC).", "rev-vdW-DF2 force constants of a molecule by finite differences in VASP, 10 runs (77 atoms): 2,049 to 3,595 s each on 32 vCPUs (AMD EPYC, Intel Xeon).", "single points on a molecule, up to r²SCAN+rVV10, in VASP (77 atoms): 1,795 s on 32 vCPUs (AMD EPYC).", "single points on a molecule, up to PBE0, in VASP (77 atoms): 1,141 s on 32 vCPUs (Intel Xeon)."]}